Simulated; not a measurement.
{"formula": "AgZn2InTe4", "space_group": "I-42m", "property": "point defect", "of": {"defect": "Zn on In's site"}, "method": {"name": "r²SCAN+rVV10 supercell at one k-point, searched from several starting structures in PBEsol, corrected for its size, and set against HSE06's band edges", "program": "VASP 6.6.1, with our DFT code for the band edges and the permittivity, and pydefect 0.10.1 for the correction"}, "notes": ["Charges from +1 to −1 were calculated, in a supercell of 48 atoms whose images lie 11.7 Å apart. There, at one mean-value k-point, away from Γ, VASP relaxed nine defect structures with PBEsol, and then, with r²SCAN+rVV10, the best at each charge that the defect held. A relaxation stops, often at its first step in the second functional, once it is predicted to gain under 4 meV more in the first or 8 meV in the second, and that gain is counted. One that runs out of steps may have up to 50 meV left. The size correction (after Kumagai and Oba) uses a static permittivity of 11.1 to 11.4 by axis.", "Only the nearest neighbours are listed, so longer bonds may be left out.", "The remaining notes are on the crystal's structure and ground state.", "r²SCAN+rVV10 puts Cu's and Ag's filled d levels too high, so such a compound's gap is typically 0.6 to 1.1 eV too narrow, and can close.", "With spin–orbit coupling a gap in r²SCAN+rVV10 is usually too narrow, so it needn't be nearer the real one than the gap without."], "values": {"host_band_gap_eV": 1.53, "stable_charges": [0, -1], "transition_levels": [{"charges": "0/-1", "above_valence_band_eV": 0.05, "below_conduction_band_eV": 1.48, "kind": "shallow acceptor"}], "formation_energy_with_fermi_level_at_valence_band_top_eV": {"+1": 1.31, "0": 0.7, "-1": 0.76}, "formation_energy_with_fermi_level_in_mid_gap_eV": -0.01, "growth_for_these_energies": {"favours_the_defect": "most", "chemical_potentials_from_elements_at_0_K_eV": {"Zn": -1.07, "In": -1.18}, "in_equilibrium_with": ["the phases into which the crystal would decompose, in its place", "elemental Te", "solid ZnTe from the Materials Project", "solid AgInTe₂ from the Materials Project", "solid Ag₂Te from the Materials Project"]}, "opposite_growth": {"chemical_potentials_from_elements_at_0_K_eV": {"Zn": -0.71, "In": -0.58}, "in_equilibrium_with": ["the phases into which the crystal would decompose, in its place", "elemental Ag", "solid ZnTe from the Materials Project", "solid AgInTe₂ from the Materials Project", "solid ZnIn₂Te₄ from the Materials Project"], "adds_to_formation_energy_eV": 0.24}}, "structure": {"cell": {"a": 6.259, "c": 12.526}, "sites": [["Ag", "2a", 0, 0, 0], ["Zn", "4d", 0, 0.5, 0.25], ["In", "2b", 0, 0, 0.5], ["Te", "8i", 0.2472, 0.2472, 0.1335]], "relaxed_in": "r²SCAN+rVV10", "starting_structure": "a calculated one from the Materials Project"}, "ground_state": {"method": "r²SCAN+rVV10", "program": "our DFT code", "energy_above_hull_meV_per_atom": 10, "magnetic_order": "none"}, "notes_on_the_results": {"notes": ["Aligned by the mean electrostatic potential, HSE06's valence-band top lies 0.26 eV below r²SCAN+rVV10's, and its conduction-band bottom 0.20 eV above r²SCAN+rVV10's, whose gap is 1.07 eV with the supercell's settings. These values leave out spin–orbit coupling, which narrows the ground state's gap by 0.24 eV. Unless it is said below, a deep level stays put while those edges move, so its depth changes by that edge's shift.", "The level (0/−1) is shallow: no deeper state of its hole was found by a search that began in PBEsol, and a hydrogen-like model with a calculated band mass of 0.5 free-electron masses binds it by roughly 0.054 eV. No positive state was found to be stable in the gap (though the crossing (+1/−1) lies only 0.28 eV inside the valence band).", "At a charge of −1, it has 4 Te at 2.63 Å, where In had 4 Te at 2.79 Å.", "At a charge of +1 it or the atoms near it can rearrange, but the best such structure that was found misses being stable by 0.61 eV where it comes nearest: it has 4 Te at 2.52 to 2.82 Å, where In had 4 Te at 2.79 Å, and lies 0.7 Å off the site, and 2 Te atoms have moved 0.7 to 0.8 Å towards the defect's site, and two Te have formed a bond of 2.96 Å.", "These energies put the crystal 10 meV per atom above its competing phases of other formulas, which is within the functional's error, so it is taken as level with them, which narrows the chemical potentials' range or fixes them.", "With the Fermi level less than 0.77 eV below the conduction-band bottom its energy is below zero, so it would form until it had pushed the Fermi level back."], "on_the_method": {"known_error": "This sort of defect wasn't checked systematically, but donors' levels deeper than 0.1 eV were 0.4 eV from measured ones on average, and anion vacancies' 0.6 eV; formation energies were 0.5 eV off for Schottky and Frenkel pairs, nearly all in halides, and a like calculation of neutral oxygen vacancies was 0.8 eV off."}}, "run_times": {"this_property": ["Our DFT code, r²SCAN single point, 2 runs (8 atoms): 7 s (36 k-points) and 28 s (147 k-points) on 4 vCPUs.", "Our DFT code, r²SCAN single point with band energies, 2 runs (8 atoms, 36 k-points): 11 s (bands at 10 k-points) and 14 s (bands at 39 k-points) on 4 vCPUs (Intel Xeon 6975P-C).", "Our DFT code, HSE06 single point with band energies (8 atoms, 75 k-points, bands at 3 k-points): 88 s on 16 vCPUs (AMD EPYC).", "Our DFT code, r²SCAN single point with band energies (8 atoms, 75 k-points, bands at 4 k-points): 11 s on 4 vCPUs (AMD EPYC).", "Our DFT code, r²SCAN DFPT Γ-point phonons, permittivity and Born charges with their ground state (8 atoms, 5×5×5 k-mesh, 7×7×7 k-mesh for the density and further k-points of its own for the field's response): 1.7 min on 16 vCPUs (AMD EPYC).", "pydefect, finite-size charge corrections, 8 runs: 2 to 3 s each on 4 vCPUs (AMD EPYC), summing to 19 s.", "Its runs, timed or not, include those on the perfect crystal, and any on an element, but not those behind its hull of competing phases."]}}